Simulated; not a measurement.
{"formula": "Rb3TlRu2O8", "space_group": "P-3m1", "property": "magnetocrystalline anisotropy and orbital moments", "method": {"name": "r²SCAN with spin–orbit coupling, in the projected form, by second variation, and then self-consistently", "program": "dft", "known_error": "Our tests hardly cover such a crystal, and so don't give its error. r²SCAN has no unique form for spins that can tilt. On 60 random magnets with small cells, in the DFT code but with older PAW data and coarser k-meshes, the spin–orbit part in its multicollinear form, which we trust less, differed from the projected form's by a median of 21%, and had the other sign for 6."}, "notes": ["These values belong to the calculated collinear order, which may well not be the real one, and another order would have others.", "With 4d and 5d ions we have set three insulators against measurements, whose sizes are uncertain by a factor of two or three. For SrRu₂O₆ and NaOsO₃ r²SCAN gave the measured easy axis, but a smaller size, by up to about five times, or fifteen with canting left out. For (NH₄)₂ReF₆, with rubidium standing in for its ammonium, it gave about twice the size that a powder's susceptibility suggests, and the other sign.", "The anisotropy is for 0 K, and includes the dipolar energy. We haven't tested the orbital moments against measurements.", "An element's sites are numbered as they come in the structure.", "The remaining notes are on the crystal's structure and ground state.", "With spin–orbit coupling a gap in r²SCAN is usually too narrow, so it needn't be nearer the real one than the gap without.", "The magnetic orders were compared without spin–orbit coupling, which is strong on Ru, and can change which is lowest.", "r²SCAN can choose the wrong magnetic order, or give one to a crystal that really has none."], "caution": "Some of these results are doubtful; see the notes after them.", "structure": {"cell": {"a": 6.266, "c": 8.179}, "sites": [["Rb", "1a", 0, 0, 0], ["Rb", "2d", "1/3", "2/3", 0.3451], ["Tl", "1b", 0, 0, 0.5], ["Ru", "2d", "1/3", "2/3", 0.8016], ["O", "2d", "1/3", "2/3", 0.0147], ["O", "6i", 0.1821, 0.8179, 0.7159]], "relaxed_in": "r²SCAN", "starting_structure": "a calculated one from the Alexandria database"}, "values": {"anisotropy_constant_MJ_per_m3": -0.97, "anisotropy_energy_meV_per_magnetic_atom": -0.84, "easy_plane_at_right_angles_to": "c", "direction_is_clear_of_the_known_error": null, "orbital_moments_μB": {"spins along c": {"Ru": -0.048, "O1": -0.011, "O2": 0.013}, "spins along a": {"Ru": -0.045, "O1": 0.012, "O2": 0.002}}}, "ground_state": {"method": "r²SCAN", "program": "dft", "energy_above_hull_meV_per_atom": 30, "magnetic_order": "antiferromagnetic"}, "notes_on_the_results": {"notes": ["In the calculated order, spins are opposed in all of the Ru–Ru pairs at 4.86 Å and in all at 6.12 Å. The real crystal's pattern can be another.", "These values may be far off, even in sign, since it is an insulator whose Ru has 2 of one spin's d orbitals, and none of the other's, over 80% full.", "Spin–orbit coupling is added to the collinear state by second variation, and then self-consistently. In r²SCAN the spin moments within atomic spheres are Ru ±0.79, O1 ±0.16, O2 ±0.17 μB. Without spin–orbit coupling, and on a rough k-mesh, the gap is about 1.3 eV. With the coupling, the narrowest in the self-consistent runs is 1.08 eV.", "The spins come out lying in the plane at right angles to c. Along c they cost 0.84 meV per magnetic atom more, so K = −0.97 MJ/m³.", "In meV per magnetic atom, the energy along a less that along c is made of −0.84 from spin–orbit coupling in second variation, +0.00 from making it self-consistent and +0.00 from the dipolar fields between the atoms (without a sample's shape). Half the change in each element's spin–orbit energy is Rb +0.03, Tl −0.25, Ru −0.64, O +0.01. That splits what two elements cause together equally between them, and would add up to the first part if second order were exact.", "Orbital moments are means over a site's atoms, projected on orthogonalised (Löwdin) atomic orbitals, in second variation, and positive where parallel to the atom's spin.", "The dipolar part is summed over the spin density of the run without spin–orbit coupling. It leaves out each atom's field on itself, taking an atom to be all the points that lie nearest to it. With touching spheres as the atoms, it would be −0.01 meV per magnetic atom, in place of +0.00.", "In its projected form, r²SCAN sees the spin density only along the direction that is being tested, so a tilt of the spins away from that direction has no exchange field.", "The finest k-mesh has 288 points, with a smearing of 0.05 eV. The directions are compared by their free energies at that smearing. The PAW data and the cutoff, of 594 eV, are the defaults of the DFT code.", "The remaining notes are on the crystal's structure and ground state.", "Without a U, the gap in r²SCAN of a compound with moments on an open d shell can be several times too narrow."]}, "run_times": {"this_property": ["r²SCAN single point (14 atoms, 36 k-points, spin-polarised): 13 s on 8 vCPUs (Intel Xeon).", "NumPy and SciPy, dipolar sum over the spin density: 11 s on 8 vCPUs (Intel Xeon).", "r²SCAN single point with force-theorem magnetic anisotropy, continued from the converged state, 2 runs (14 atoms, 36 k-points, spin-polarised): 29 s and 80 s (288-point k-mesh for the non-self-consistent bands) on 8 vCPUs (Intel Xeon).", "r²SCAN+SOC single point, 2 runs (14 atoms, 288 k-points, non-collinear): 2.0 to 4.9 min each on 8 vCPUs (Intel Xeon).", "Together these used 73 vCPU-minutes."]}}